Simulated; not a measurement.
{"formula": "Ti2VCo3", "space_group": "P-3m1", "property": "orbital make-up of the electronic states", "method": {"name": "r²SCAN, with Löwdin's projections of the states", "program": "our DFT code", "known_error": "In our tests on 61 crystals, our DFT code and VASP agreed within 0.05 eV on a centre and 1 point on a share nine times in ten, but another choice of orbitals often changes a share by 10 to 60% of itself, and typically moves a centre by 0.1 eV, or by 0.3 for an early metal's d and 0.7 for a metal's p."}, "notes": ["Our DFT code projects the states on free atoms' orbitals, made orthogonal by Löwdin's method, and our own script averages over energy, so counts and shares are approximate.", "A shell's centre is the mean energy of the middle 80% of its filled states, over all its element's atoms, and its marks are the means around their 10% and 90% points. Its count includes its share of the bonds, so a formally empty shell has one too.", "Energies are from the Fermi level, and states are counted down to −12 eV, or −17 for Ti 3d and V 3d. A shell may have gaps between its marks, so its centre is a mean and needn't be a level. Weight in a distant band can pull a mark far out, and the centre too.", "Densities of states are of both spins, and are converged to about 5%, except beside narrow peaks and in dips. Those at the Fermi level are averaged over about 0.1 eV, so beside a steep edge they take in its tail.", "The rest of the states lies in shells that aren't named, such as most elements' outer s, or in no orbital, as between the atoms. Most metals' empty p shells aren't projected on, so their neighbours' counts and shares take in part of that weight.", "The remaining notes are on the crystal's structure and ground state.", "r²SCAN puts the magnetic metals Cr, Fe and Co too low in energy beside many of their compounds, so one that has been made can seem unstable, most of all where that element is among its competing phases.", "r²SCAN can give a metal moments that are too large, or that the real one lacks, and can choose the wrong order."], "values": {"filled_shells": {"Ti 3d": {"electrons_per_atom": 2.9, "centre_eV": -2.31, "lower_mark_eV": -4.1, "upper_mark_eV": -0.6}, "V 3d": {"electrons_per_atom": 4.0, "centre_eV": -1.7, "lower_mark_eV": -3.9, "upper_mark_eV": -0.3}, "Co 3d": {"electrons_per_atom": 7.8, "centre_eV": -2.46, "lower_mark_eV": -3.9, "upper_mark_eV": -1.2}}, "states_at_the_fermi_level_per_eV_per_atom": 0.7, "mean_states_per_eV_per_atom_in_ranges_from_the_fermi_level": {"−1.5 to 0 eV": 1.03, "−0.3 to 0 eV": 0.64, "0 to 0.3 eV": 0.61, "0 to 1.5 eV": 1.02}, "shares_at_the_fermi_level_percent": {"Ti 3d": 35, "V 3d": 31, "Co 3d": 18, "the rest": 15}, "states_at_the_fermi_level_per_eV_per_atom_of_its_element": {"Ti 3d": 0.74, "V 3d": 1.32, "Co 3d": 0.26}}, "structure": {"cell": {"a": 4.177, "c": 5.124}, "sites": [["Ti", "2d", "1/3", "2/3", 0.3233], ["V", "1a", 0, 0, 0], ["Co", "1b", 0, 0, 0.5], ["Co", "2d", "1/3", "2/3", 0.8311]], "relaxed_in": "r²SCAN", "starting_structure": "a calculated one from the Alexandria database"}, "ground_state": {"method": "r²SCAN", "program": "our DFT code", "energy_above_hull_meV_per_atom": 6, "magnetic_order": "ferromagnetic"}, "notes_on_the_results": {"notes": ["Within 1.5 eV of the Fermi level the density of states, per eV and atom and averaged over about 0.1 eV, is highest (2.74) at +1.45 eV. Within 1.5 eV of the Fermi level it is lowest (0.47) at +0.35 eV."]}, "run_times": {"this_property": ["Our DFT code, r²SCAN single point with density of states (6 atoms, 700 k-points, 4,212-point k-mesh for the density of states, spin-polarised): 27 s on 16 vCPUs (AMD EPYC)."]}}